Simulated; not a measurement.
{"formula": "YSeS", "space_group": "Immm", "property": "electronic permittivity and Born charges", "method": {"name": "HSE06 perturbation theory, with the ions held, on the structure from r²SCAN", "program": "dft", "known_error": "In our tests of HSE06 on 19 crystals without moments, the electronic permittivity was typically 2% from the measured one, and at worst 35% too low."}, "notes": ["The indices and the reflectance, at normal incidence, hold well below the gap and above the vibrations, and the polarisability is by Clausius and Mossotti's relation. A single permittivity is a mean over directions, and the single index and the reflectance follow from the mean electronic permittivity. The principal indices are listed lowest first, and the birefringence is their spread.", "Tensors have x along a and y in the plane of a and b, and a Born tensor is that of the atom at its site's listed position, with a row for each direction of the field."], "caution": "Some of these results are doubtful; see the notes after them.", "values": {"electronic_permittivity": 6.74, "refractive_index": 2.6, "principal_refractive_indices": [2.466, 2.531, 2.782], "birefringence": 0.316, "reflectance_below_the_gap": 0.197, "electronic_polarisability_Å3_per_formula_unit": 11.3, "electronic_permittivity_tensor": [[6.41, 0, 0], [0, 7.74, 0], [0, 0, 6.08]], "born_charges_e": [{"site": "Y", "mean": 3.8, "tensor": [[4.44, 0, 0], [0, 3.24, 0], [0, 0, 3.73]]}, {"site": "Se", "mean": -1.29, "tensor": [[-1.91, 0, 0], [0, -0.37, 0], [0, 0, -1.6]]}, {"site": "S", "mean": -2.51, "tensor": [[-2.53, 0, 0], [0, -2.87, 0], [0, 0, -2.13]]}]}, "structure": {"cell": {"a": 4.036, "b": 5.431, "c": 13.13}, "sites": [["Y", "4i", 0, 0, 0.3449], ["Se", "4g", 0, 0.2801, 0], ["S", "4j", 0.5, 0, 0.2116]], "relaxed_in": "r²SCAN", "starting_structure": "a calculated one from the Alexandria database"}, "ground_state": {"method": "r²SCAN", "program": "dft", "energy_above_hull_meV_per_atom": 16, "magnetic_order": "none"}, "notes_on_the_results": {"notes": ["Those differ slightly, which adds to the error of any difference between the runs, and can by itself fail a check.", "The field's first k-mesh was too coarse, so HSE06's response is from a finer one.", "Where the gap without exact exchange is narrow or closed, as it is here, HSE06's electronic permittivity can be far off.", "The structure's stability wasn't tested in HSE06. In r²SCAN a vibration at Γ is imaginary, at 96i cm⁻¹.", "The remaining notes are on the crystal's structure and ground state.", "An estimate puts this formula's other structure higher. It rests on a stored DFT result in the DFT code's r²SCAN+rVV10, shifted by a fit to the scale of the DFT code's r²SCAN. Only the shift depends on a structure that a learned potential relaxed.", "At its size, the gap in r²SCAN is typically 20 to 40% too narrow, by our tests, and can be under half the real one."]}, "run_times": {"this_property": ["HSE06 single point (6 atoms, 64 k-points): 11 s on 16 vCPUs (AMD EPYC).", "HSE06 DFPT permittivity and Born charges with their ground state (6 atoms, 64 k-points): 13 min on 16 vCPUs (AMD EPYC).", "r²SCAN DFPT permittivity and Born charges with their ground state (6 atoms, 64 k-points): 1.7 min on 4 vCPUs (AMD EPYC).", "r²SCAN DFPT permittivity and Born charges with their ground state (6 atoms, 200 k-points, 1,600-point k-mesh for the density and further k-points of its own for the field's response): 59 s on 16 vCPUs (AMD EPYC).", "HSE06 DFPT permittivity and Born charges with their ground state (6 atoms, 243 k-points, further k-points of its own for the field's response): 87 s on 32 vCPUs (AMD EPYC).", "Together these used 4.8 vCPU-hours."]}}